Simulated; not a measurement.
{"material": "amorphous Si₈₆Mg₁₄ oxide", "family": "silicate glasses and oxynitrides", "design": {"base": "Si", "second": "Mg", "second_percent": 14, "third": null, "third_percent": 0, "fourth": null, "fourth_percent": 0, "nitrogen": 0}, "nominal_atomic_percent": {"Mg": 4.9, "O": 65.03, "Si": 30.07}, "method": "One cell of this glass, which learned potentials quenched from the melt and DFT then relaxed. One cell's values scatter about the glass's. Springs kept the hot anions from pairing. So fast a quench leaves more disorder than a real glass has, and the composition may really crystallise or unmix. VASP then calculated the cells in r²SCAN+rVV10 at one k-point, without spin. A cell counts as relaxed if no force is over 0.15 eV/Å. A learned potential proposes how the ions follow a strain or a field, and directions in which it slides are pinned. That can leave one cell's modulus a fifth too high. The moduli are Voigt's averages, an upper bound. Neighbours are counted within 1.32 times the cation's usual distance to its three nearest anions, and their means are over the cations. The mean bond length averages each kind of bond's median. The formation energy is from the elements' crystals and molecules, whose runs had their own cutoff and k-meshes, with no correction. The electrons' responses are plain r²SCAN's. The spectrum is of independent electrons on a finer mesh, with the empty bands raised by HSE06's shift. Tauc's line is fitted where α is 30,000 to 200,000 per cm, and no gap is given where it ends well below the cells' lowest transitions. The index is at 633 nm, from ε∞ in a finite field, with that spectrum's dispersion.", "check_against_measurements": {"summary": "Against measurements on dense films and bulk glasses of oxides and oxynitrides, this method's mean error, and its root-mean-square error in a change, were: density 1% low and 5% (45 cases); Young's modulus 18% low and 21% (29 cases); index 1% high and 3% (34 cases); dielectric constant κ 3% low and 37% (76 cases); Tauc gap 13% low and 23% (31 cases, and 1 with no value). Over amorphous materials of all sorts, they were 1% high and 2% for 50 bond lengths, and 1% high and 13% for 53 coordination numbers. No formation energy or thermal conductivity was compared.", "properties": {"density": {"bar": "met", "least_change_taken_as_resolved": "12%"}, "Young's modulus": {"bar": "missed, with an error in a change of 21% (23% among films), against a bar of 11% and 64% for predicting no change", "least_change_taken_as_resolved": "26%"}, "refractive index": {"bar": "missed, with an error in a change of 4.1% among films, against a bar of 3.5% and 19% for predicting no change", "least_change_taken_as_resolved": "7%"}, "dielectric constant κ": {"bar": "missed, with an error in a change of 37% (45% among films), against a bar of 15% and 90% for predicting no change", "least_change_taken_as_resolved": "57%"}, "Tauc gap": {"bar": "missed, with an error in a change of 23%, against a bar of 9% and 39% for predicting no change", "least_change_taken_as_resolved": "26%"}, "mean bond length": {"bar": "missed, with an error in a change of 2.7% among films, against a bar of 2% and 22% for predicting no change", "least_change_taken_as_resolved": "4%"}, "mean coordination number": {"bar": "missed, with an error in a change of 13% (15% among films), against a bar of 10% and 69% for predicting no change", "least_change_taken_as_resolved": "17%"}}}, "atoms_in_the_cell": {"Mg": 5, "O": 65, "Si": 30}, "density_g_per_cm3": 2.308, "youngs_modulus_gpa": 54.75, "mean_coordination": 4.029, "mean_bond_length_angstrom": 1.686, "formation_energy_ev_per_atom": -2.929, "static_dielectric_constant": 4.492, "refractive_index": 1.487, "tauc_gap_ev": 6.849, "bulk_modulus_gpa": 29.591, "shear_modulus_gpa": 22.973, "electronic_dielectric_constant": 2.186, "hse06_gap_between_levels_at_gamma_ev": 5.709, "failures": [], "structure_from_the_learned_potential": {"cubic_cell_side_angstrom": 11.305, "positions_angstrom": {"Mg": [[10.114, 6.353, 6.947], [6.689, 7.943, 4.203], [4.053, 7.119, 5.298], [10.249, 4.231, 9.338], [0.574, 7.443, 4.838]], "O": [[10.592, 0.47, 0.426], [1.499, 7.158, 9.063], [3.723, 3.86, 8.412], [9.888, 10.517, 7.01], [4.802, 8.292, 3.794], [2.853, 4.523, 10.806], [8.034, 8.761, 6.998], [1.088, 3.871, 4.045], [7.701, 1.548, 10.91], [3.189, 8.991, 8.611], [9.79, 6.199, 1.445], [6.978, 10.522, 0.065], [3.969, 6.46, 8.409], [3.579, 7.471, 10.758], [5.881, 7.644, 6.088], [8.62, 9.608, 4.651], [10.794, 6.022, 3.726], [7.911, 8.162, 10.853], [7.852, 6.677, 8.439], [3.226, 8.673, 1.696], [2.704, 0.574, 1.235], [9.955, 3.804, 4.918], [5.709, 1.399, 6.663], [7.764, 4.257, 9.131], [2.221, 11.086, 10.086], [0.379, 5.693, 5.948], [6.584, 2.288, 1.879], [2.956, 10.412, 3.519], [0.151, 4.815, 11.047], [11.074, 0.388, 9.109], [6.578, 0.412, 8.934], [10.198, 8.35, 2.969], [4.116, 0.09, 8.388], [10.372, 8.09, 5.967], [6.437, 6.108, 10.478], [0.146, 1.705, 2.713], [8.454, 5.091, 6.613], [7.054, 0.856, 4.279], [1.84, 3.403, 1.612], [7.733, 4.043, 0.404], [2.373, 7.944, 4.303], [5.775, 2.826, 4.42], [8.122, 6.788, 3.583], [9.117, 2.16, 1.814], [4.838, 0.717, 2.812], [9.783, 11.014, 2.748], [1.324, 5.982, 1.383], [11.147, 7.554, 11.041], [9.977, 2.607, 10.255], [3.645, 2.013, 10.47], [5.893, 4.972, 7.464], [3.7, 5.414, 6.052], [2.57, 1.752, 3.556], [8.803, 10.654, 9.518], [5.423, 3.771, 10.433], [7.99, 2.558, 6.176], [7.863, 9.215, 2.151], [1.126, 1.978, 10.771], [4.334, 9.942, 10.776], [10.222, 3.504, 7.543], [5.715, 8.353, 0.942], [6.139, 8.386, 8.824], [10.427, 6.271, 8.839], [5.831, 10.131, 6.898], [10.799, 8.984, 8.898]], "Si": [[10.249, 1.014, 1.904], [6.676, 1.935, 5.49], [7.551, 0.138, 10.169], [2.439, 1.087, 11.023], [6.428, 8.66, 7.204], [11.179, 6.227, 0.626], [1.385, 2.69, 2.999], [3.246, 0.509, 2.767], [1.632, 4.578, 0.541], [3.888, 3.538, 9.997], [6.042, 1.679, 3.244], [4.248, 5.13, 7.494], [9.561, 6.789, 2.951], [9.289, 9.274, 6.137], [3.343, 8.828, 3.321], [9.224, 3.588, 6.351], [7.845, 2.495, 0.892], [10.157, 10.465, 8.636], [9.152, 9.6, 3.097], [7.086, 7.373, 9.695], [3.486, 10.345, 9.434], [7.405, 5.228, 7.853], [5.571, 0.191, 7.714], [10.941, 1.397, 10.398], [11.247, 4.765, 4.719], [6.826, 4.528, 10.473], [4.194, 8.617, 0.413], [3.061, 7.482, 9.219], [11.264, 7.518, 9.42], [7.146, 9.063, 0.686]]}}, "structure_relaxed_by_dft": {"cubic_cell_side_angstrom": 11.297, "positions_angstrom": {"Mg": [[10.08, 6.368, 6.956], [6.671, 7.916, 4.205], [4.046, 7.113, 5.297], [10.276, 4.237, 9.332], [0.577, 7.433, 4.858]], "O": [[10.594, 0.468, 0.418], [1.493, 7.142, 9.072], [3.726, 3.836, 8.397], [9.873, 10.521, 7.003], [4.799, 8.293, 3.796], [2.857, 4.515, 10.792], [8.027, 8.75, 6.99], [1.083, 3.87, 4.052], [7.701, 1.56, 10.889], [3.188, 8.968, 8.603], [9.795, 6.188, 1.453], [6.971, 10.523, 0.061], [3.964, 6.435, 8.405], [3.582, 7.452, 10.753], [5.869, 7.629, 6.091], [8.622, 9.609, 4.645], [10.791, 6.022, 3.735], [7.916, 8.161, 10.838], [7.836, 6.673, 8.424], [3.221, 8.658, 1.699], [2.694, 0.574, 1.238], [9.94, 3.8, 4.916], [5.694, 1.404, 6.653], [7.74, 4.253, 9.123], [2.209, 11.061, 10.086], [0.357, 5.691, 5.967], [6.596, 2.274, 1.874], [2.953, 10.408, 3.517], [0.157, 4.821, 11.041], [11.071, 0.397, 9.097], [6.566, 0.412, 8.918], [10.196, 8.347, 2.96], [4.101, 0.079, 8.374], [10.363, 8.088, 5.968], [6.431, 6.111, 10.474], [0.162, 1.7, 2.713], [8.445, 5.081, 6.61], [7.053, 0.842, 4.279], [1.838, 3.412, 1.617], [7.727, 4.057, 0.413], [2.368, 7.94, 4.311], [5.787, 2.827, 4.406], [8.121, 6.79, 3.592], [9.129, 2.169, 1.8], [4.841, 0.712, 2.802], [9.781, 11.012, 2.744], [1.346, 5.995, 1.378], [11.144, 7.568, 11.046], [9.972, 2.62, 10.25], [3.646, 1.998, 10.46], [5.88, 4.961, 7.435], [3.674, 5.401, 6.037], [2.586, 1.763, 3.559], [8.797, 10.654, 9.511], [5.415, 3.768, 10.437], [7.983, 2.545, 6.182], [7.864, 9.213, 2.14], [1.129, 1.981, 10.758], [4.33, 9.926, 10.765], [10.216, 3.498, 7.548], [5.715, 8.347, 0.94], [6.13, 8.391, 8.819], [10.408, 6.274, 8.848], [5.829, 10.127, 6.879], [10.791, 8.984, 8.89]], "Si": [[10.255, 1.016, 1.9], [6.672, 1.932, 5.486], [7.541, 0.147, 10.154], [2.436, 1.076, 11.016], [6.418, 8.655, 7.197], [11.185, 6.236, 0.635], [1.394, 2.694, 3.004], [3.248, 0.512, 2.767], [1.642, 4.582, 0.542], [3.888, 3.523, 9.985], [6.048, 1.671, 3.236], [4.234, 5.111, 7.476], [9.561, 6.786, 2.956], [9.28, 9.274, 6.132], [3.338, 8.825, 3.324], [9.216, 3.578, 6.353], [7.851, 2.502, 0.882], [10.149, 10.467, 8.628], [9.147, 9.598, 3.09], [7.078, 7.373, 9.685], [3.478, 10.328, 9.425], [7.385, 5.221, 7.842], [5.556, 0.193, 7.7], [10.935, 1.404, 10.387], [11.235, 4.76, 4.731], [6.816, 4.529, 10.47], [4.192, 8.603, 0.417], [3.059, 7.46, 9.216], [11.253, 7.522, 9.424], [7.145, 9.061, 0.678]]}}, "run_times": ["melt and quench on the learned potential PET-MAD-S 1.6, 6 runs (100 atoms): 2,757 to 3,868 s each on 4 vCPUs (Intel Xeon).", "r²SCAN+rVV10 relaxation in VASP, 6 runs (100 atoms): 273 to 364 s each on 16 vCPUs (AMD EPYC, Intel Xeon).", "r²SCAN response to a field in VASP, 4 runs (100 atoms): 958 to 1,609 s each on 16 vCPUs (AMD EPYC, Intel Xeon).", "r²SCAN response to a field in VASP (again, by damped steps, as the Born charges had missed their sum rule), 3 runs (100 atoms): 1,329 to 2,135 s each on 16 vCPUs (AMD EPYC).", "r²SCAN+rVV10 force constants in VASP, 4 runs (100 atoms): 451 to 747 s each on 16 vCPUs (AMD EPYC, Intel Xeon).", "r²SCAN+rVV10 elastic constants in VASP, 6 runs (100 atoms): 650 to 953 s each on 16 vCPUs (AMD EPYC, Intel Xeon).", "HSE06 levels in VASP, 4 runs (100 atoms): 122 to 197 s each on 16 vCPUs (AMD EPYC, Intel Xeon).", "r²SCAN optical spectrum in VASP, 4 runs (100 atoms): 423 to 802 s each on 16 vCPUs (AMD EPYC, Intel Xeon)."]}